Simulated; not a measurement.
{"formula": "Hf2Ni2Zn", "space_group": "P4/mbm", "property": "relaxed structure and formation energy", "method": {"name": "r²SCAN", "program": "dft", "known_error": "On alloys and other crystals with few anions or none in our tests, it missed measured formation enthalpies by 0.05 eV per atom and volumes by 1.5% on average. Its competing phases and elements may have used any of our builds. Put on one zero, their energies agreed within 0.13 meV per atom in nine of ten, but about one magnetic run in fifty ended in another state."}, "notes": ["A learned potential took the relaxation's first steps, and DFT finished it. No distortion of lower symmetry was looked for, except any that an order of spins or orbitals brings, so the crystal may be unstable against one.", "The values with spin–orbit coupling rest on a further run, with no atom moved. All the others leave it out.", "The hull is built from a list of measured and predicted phases of these elements, in the same method. Most of those were relaxed by a learned potential and then loosely by DFT, which in a few left the potential's cell as it was.", "In our tests the cohesive energies of 22 transition metals missed by 0.4 eV per atom on average, and a compound carries its elements' errors in proportion.", "The states at the Fermi level are averaged over about 0.1 eV.", "The formation energy is relative to hcp Hf, ferromagnetic fcc Ni and hcp Zn.", "Our list of phases has no other structure of this formula, so none was compared."], "structure": {"cell": {"a": 6.925, "c": 3.257}, "sites": [["Hf", "4g", 0.1717, 0.6717, 0], ["Ni", "4h", 0.3734, 0.8734, 0.5], ["Zn", "2b", 0, 0, 0.5]], "relaxed_in": "r²SCAN", "before_relaxation": {"source": "a calculated one from the Open Quantum Materials Database", "space_group": "P4/mbm", "cell": {"a": 6.974, "c": 3.262}, "sites": [["Hf", "4g", 0.1716, 0.6716, 0], ["Ni", "4h", 0.3733, 0.8733, 0.5], ["Zn", "2b", 0, 0, 0.5]]}}, "values": {"formation_energy_eV_per_atom": -0.444, "energy_above_hull_meV_per_atom": 20, "cohesive_energy_eV_per_atom": 5.14, "band_gap_eV": 0.0, "states_at_fermi_level_per_eV_per_atom": 0.75, "unenhanced_sommerfeld_coefficient_mJ_per_K2_per_mol_of_atoms": 1.77, "density_g_per_cm3": 11.48, "volume_Å3_per_atom": 15.62, "magnetic_order": "none", "formation_energy_with_spin_orbit_eV_per_atom": -0.451, "band_gap_with_spin_orbit_eV": 0.0, "states_at_fermi_level_with_spin_orbit_per_eV_per_atom": 0.74, "dimensions_of_bonding": 3, "is_polar": false, "nearest_neighbours_Å": {"Ni–Ni": 2.48, "Hf–Ni": 2.56, "Ni–Zn": 2.73}, "neighbours": {"Hf": "6 Ni (2 at 2.56 and 4 at 2.65 Å), 4 Zn at 3.04 Å and 3 Hf (2 at 3.26 and 1 at 3.36 Å)", "Ni": "1 Ni at 2.48 Å, 6 Hf (2 at 2.56 and 4 at 2.65 Å) and 2 Zn at 2.73 Å", "Zn": "4 Ni at 2.73 Å, 8 Hf at 3.04 Å and 2 Zn at 3.26 Å"}, "lowest_mixture_of_other_formulas": [{"formula": "HfNiZn", "space_group": "P-62m", "share_of_atoms": 0.6, "formation_energy_eV_per_atom": -0.44, "structure_is_from": "Alexandria"}, {"formula": "HfNi", "space_group": "Cmcm", "share_of_atoms": 0.4, "formation_energy_eV_per_atom": -0.5, "structure_is_from": "the Materials Project"}], "energy_above_that_mixture_meV_per_atom": 20}, "notes_on_the_results": {"notes": ["The relaxed crystal is itself among the listed phases, one from OQMD.", "No lower state came from starting with parallel or opposed spins."]}, "run_times": {"relaxation_and_ground_state": ["The learned potential PET-OMat, first guess at the structure, which DFT may not use (10 atoms): 10 s on 4 vCPUs (AMD EPYC).", "r²SCAN single point, 11 runs: from 9 s (10 atoms, 275 k-points, light settings) to 68 s (20 atoms, 108 k-points, spin-polarised, light settings) on 4 vCPUs, summing to 6.1 min.", "r²SCAN single point (20 atoms, 108 k-points, spin-polarised, light settings): 11 s on 16 vCPUs (AMD EPYC).", "r²SCAN relaxation (10 atoms, 252 k-points, 5 steps): 37 s on 4 vCPUs (Intel Xeon).", "r²SCAN single point with band energies (10 atoms, 256 k-points, bands at 158 k-points): 17 s on 16 vCPUs (Intel Xeon).", "r²SCAN single point with density of states (10 atoms, 108 k-points, 864-point k-mesh for the density of states): 24 s on 4 vCPUs (Intel Xeon).", "r²SCAN+SOC single point with density of states (10 atoms, 108 k-points, 864-point k-mesh for the density of states): 41 s on 16 vCPUs (Intel Xeon).", "Together these used 47 vCPU-minutes."]}}